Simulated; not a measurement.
{"material": "amorphous SiO₂/largely crystalline HfO₂ with an oxide layer of 50% Al and 50% Lu", "family": "dipole layers between amorphous silica and largely crystalline hafnia", "design": {"dopant": "Al", "codopant": "Lu", "share": 50}, "added_cations_1e14_per_cm2": {"Al": 3.63, "Lu": 3.63}, "method": "Learned potentials made this structure. NEP89 quenched the two films, and PET-MAD relaxed them, and then, with every mass set to 25 u, melted the middle of the stack at 5000 K, held it at 3200 K for 4.5 ps, cooled it to 1400 K in 9 ps and then to 100 K, and relaxed it. r²SCAN at 500 eV (PAW, Γ point, dipole correction) then relaxed it for up to 12 steps, towards 0.12 eV/Å. Atoms tagged 0 stayed where the potentials put them, and those tagged 2 moved as one body. The undoped stacks' and crystalline oxides' values were calculated beforehand in the DFT code, with the same PAW files. A threshold shift is the vacuum step of a blank, which is the same stack with a layer of HfO₂, less this stack's.", "check_against_measurements": "This method missed its check: for six elements, differences between mean shifts were 0.32 V off, where 0.25 was allowed and predicting no change gives 0.44. That supports a large change's direction, and not its size. The other quantities are unchecked. Measured with Al alone, in other stacks: +40 mV for each 10¹⁴/cm² (Suarez-Segovia et al., IEEE Electron Device Letters), and +0.12 V for 0.56 nm of its oxide (Zheng et al., IEEE Transactions on Electron Devices, 2022). No measured shift was compared for Lu.", "limits": "There is no silicon channel, gate metal or fixed charge, and the layer was put at the interface by hand. The potentials have no explicit long-range electrostatics. PET-MAD's energies favour large dipoles more than r²SCAN's do, so it probably exaggerates differences between layers. The slab's free faces can set its gap. The melt's height is fixed by an assumed volume for each oxide, which the added thickness mostly repeats.", "note": "This is one small glass. Its step scatters from glass to glass by 0.6 to 1.2 V, depending on the layer, so only the mean of many is a prediction. A state's shares are as the DFT code divides it among the atoms, and another division would give other shares.", "zero_of_the_shifts": "The blank only adds HfO₂ to HfO₂, which should shift nothing, yet its vacuum step lies 0.26 ± 0.05 V from that of the stack with no layer, for an unknown cause. So the zero of these shifts is unsure by about that much, and those from the blank were mostly more negative than the measured ones. This layer's mean shift is negative from the blank and positive from the stack with no layer, so the calculation doesn't show which way it moves a threshold.", "threshold_shift_of_all_cells_V": {"mean": -0.135, "standard_error": 0.084, "cells": 128, "mean_from_the_stack_with_no_layer": 0.13}, "r2SCAN": {"vacuum_step_hafnia_less_silica_eV": -2.45, "slab_gap_eV": 3.557, "highest_filled_state_shares": {"O": 0.83, "Si": 0.02, "Hf": 0.02, "Al": 0.01, "Lu": 0.13}, "lowest_empty_state_shares": {"O": 0.41, "Si": 0.0, "Hf": 0.59, "Al": 0.0, "Lu": 0.0}, "threshold_shift_V": 0.93, "largest_force_left_eV_per_angstrom": 0.378, "dopants": {"Al": {"effective_coordination_number": 3.89, "oxygen_bond_angstrom": 1.79, "share_of_its_oxygens_on_Si": 0.25, "share_of_its_oxygens_on_Hf": 0.69}, "Lu": {"effective_coordination_number": 5.26, "oxygen_bond_angstrom": 2.193, "share_of_its_oxygens_on_Si": 0.26, "share_of_its_oxygens_on_Hf": 0.63}}, "Si_O_Si_bridges": 43, "oxygens_on_one_Si": 10, "O_O_bonds": 0}, "structure_from_the_learned_potentials": {"cell_angstrom": [10.5, 10.5, 29.0], "elements": "O Si O Si O O O Si O O Si Si O O Si Si O Si O Si O O O O O O Si O O Si Si O Si O O O O O O O O O Si O Si Si Si Si O O O O O O O O Si Si O O O O Si Si O O Si O O O O Si O O Hf O Hf O O O O O O O Hf Hf O Hf O O O O O O O O O O O Hf O Hf O O O Hf Hf O Hf O Hf O O O O Hf O O O O O Hf Hf Hf O Hf O Hf O O O O O Hf Hf O Hf Hf Hf O Hf O Hf O O Al O O O O Al O O Lu O Al O Al O O Lu Lu O Lu", "tags": "10011010111001110001011000111001110010000001100101111000100010110011111012112111111111122212211122222221211122212221212122211111222121122221112211111111111111111111", "positions_angstrom": [[7.36, 2.755, 11.593], [8.084, 5.656, 6.644], [2.458, 1.23, 7.84], [0.744, 1.459, 11.982], [4.035, 6.045, 9.96], [4.621, 7.228, 5.549], [2.485, 3.105, 9.866], [8.967, 0.831, 7.228], [2.058, 0.059, 15.876], [5.81, 7.656, 10.249], [2.9, 3.381, 11.401], [7.81, 8.662, 6.845], [7.625, 8.585, 8.479], [6.273, 4.885, 10.527], [1.446, 6.142, 12.03], [6.491, 8.99, 9.588], [8.011, 5.58, 8.272], [2.859, 3.557, 5.811], [8.404, 7.239, 6.317], [5.377, 6.217, 10.858], [5.014, 1.647, 7.287], [3.836, 5.951, 18.105], [7.121, 6.371, 14.328], [6.356, 9.006, 6.213], [0.539, 3.223, 8.009], [4.599, 8.04, 8.012], [5.976, 3.311, 10.855], [9.115, 4.415, 10.24], [5.233, 6.181, 12.482], [5.016, 5.669, 5.963], [3.93, 6.607, 8.439], [7.305, 9.429, 10.94], [1.24, 7.389, 9.284], [2.395, 4.839, 11.862], [9.648, 1.973, 6.28], [4.716, 5.544, 7.541], [0.915, 0.831, 10.482], [10.43, 6.488, 8.996], [6.643, 5.344, 5.879], [5.637, 10.237, 8.802], [2.336, 6.854, 8.196], [2.965, 3.714, 7.422], [6.07, 1.26, 8.434], [4.516, 3.218, 11.571], [1.0, 6.648, 14.83], [10.417, 3.417, 6.49], [4.815, 8.59, 6.483], [8.569, 8.427, 11.363], [9.85, 0.458, 8.523], [9.772, 9.357, 10.84], [9.988, 5.89, 14.836], [9.923, 2.479, 11.961], [1.736, 7.175, 10.813], [3.967, 4.629, 5.216], [7.546, 1.38, 7.786], [0.984, 8.976, 9.088], [5.827, 5.443, 13.851], [3.644, 0.997, 6.698], [3.87, 9.921, 6.268], [9.304, 4.615, 6.259], [2.105, 2.299, 12.288], [1.226, 3.705, 5.507], [9.007, 5.887, 9.529], [8.826, 3.614, 11.598], [8.76, 9.914, 6.44], [3.258, 1.998, 5.451], [0.104, 10.166, 9.716], [6.468, 1.127, 15.415], [5.883, 2.349, 9.58], [5.976, 3.882, 13.853], [8.402, 6.998, 10.542], [2.073, 2.758, 8.375], [10.392, 5.869, 12.163], [3.191, 9.222, 21.962], [7.22, 10.347, 19.705], [9.363, 0.159, 19.55], [1.439, 8.108, 22.248], [4.169, 2.995, 16.038], [2.426, 8.731, 17.959], [8.384, 3.579, 15.674], [8.452, 2.798, 20.099], [9.996, 5.448, 17.635], [2.767, 3.648, 17.949], [1.53, 0.627, 19.132], [2.982, 7.392, 19.34], [3.363, 4.341, 19.625], [4.454, 2.621, 20.029], [10.19, 0.195, 23.35], [8.438, 4.292, 23.777], [4.937, 4.292, 23.784], [1.492, 3.021, 20.203], [8.441, 1.486, 23.726], [1.442, 9.546, 23.774], [3.922, 0.729, 17.668], [4.832, 5.909, 15.158], [1.452, 8.346, 20.223], [10.189, 9.222, 21.961], [8.438, 9.544, 23.776], [4.939, 6.735, 23.727], [3.191, 5.442, 23.353], [10.186, 1.445, 21.766], [3.191, 0.191, 23.353], [1.436, 6.736, 23.719], [7.678, 8.785, 15.741], [1.435, 1.488, 23.723], [0.371, 9.459, 18.779], [10.174, 5.884, 19.555], [0.008, 2.569, 17.686], [6.69, 0.193, 23.353], [3.192, 3.972, 21.962], [8.438, 2.857, 22.251], [9.907, 7.639, 18.83], [6.685, 3.973, 21.963], [3.191, 1.445, 21.771], [4.94, 9.543, 23.78], [10.324, 1.985, 19.553], [6.684, 6.696, 21.771], [5.214, 10.404, 19.942], [6.687, 9.224, 21.961], [6.882, 6.896, 17.519], [10.189, 6.694, 21.766], [8.438, 8.108, 22.25], [6.688, 5.441, 23.355], [10.131, 4.023, 16.197], [6.548, 3.068, 18.089], [6.519, 6.741, 19.513], [7.674, 8.432, 19.901], [3.569, 0.877, 19.762], [1.442, 4.294, 23.776], [3.19, 6.696, 21.769], [4.943, 1.486, 23.729], [5.539, 4.928, 19.777], [8.441, 6.733, 23.72], [6.105, 7.565, 15.836], [5.547, 1.871, 16.968], [10.19, 3.97, 21.961], [4.939, 8.105, 22.252], [1.441, 2.856, 22.249], [10.19, 5.442, 23.35], [4.826, 7.759, 20.061], [3.504, 4.888, 16.402], [1.751, 5.715, 19.689], [4.938, 2.855, 22.253], [6.688, 1.447, 21.769], [8.485, 4.473, 12.924], [8.981, 6.159, 13.276], [0.48, 8.044, 15.413], [8.974, 0.814, 15.077], [7.063, 0.229, 17.782], [1.856, 6.81, 13.479], [7.088, 3.898, 19.518], [9.886, 9.581, 17.077], [1.198, 3.219, 15.341], [0.199, 10.123, 14.9], [4.631, 8.792, 16.149], [7.804, 0.038, 16.105], [8.139, 5.393, 19.704], [3.293, 9.698, 16.752], [0.57, 0.321, 13.048], [8.744, 7.916, 12.876], [7.611, 2.54, 14.13], [2.058, 1.999, 16.715], [1.858, 5.819, 15.913], [9.257, 7.522, 16.728]]}, "structure_after_r2SCAN": {"cell_angstrom": [10.5, 10.5, 29.0], "elements": "O Si O Si O O O Si O O Si Si O O Si Si O Si O Si O O O O O O Si O O Si Si O Si O O O O O O O O O Si O Si Si Si Si O O O O O O O O Si Si O O O O Si Si O O Si O O O O Si O O Hf O Hf O O O O O O O Hf Hf O Hf O O O O O O O O O O O Hf O Hf O O O Hf Hf O Hf O Hf O O O O Hf O O O O O Hf Hf Hf O Hf O Hf O O O O O Hf Hf O Hf Hf Hf O Hf O Hf O O Al O O O O Al O O Lu O Al O Al O O Lu Lu O Lu", "tags": "10011010111001110001011000111001110010000001100101111000100010110011111012112111111111122212211122222221211122212221212122211111222121122221112211111111111111111111", "positions_angstrom": [[7.326, 2.891, 11.684], [8.084, 5.656, 6.644], [2.458, 1.23, 7.84], [0.715, 1.574, 11.921], [4.035, 6.074, 9.966], [4.621, 7.228, 5.549], [2.476, 3.19, 9.863], [8.967, 0.831, 7.228], [2.02, 0.684, 15.888], [5.805, 7.712, 10.259], [2.903, 3.477, 11.399], [7.81, 8.662, 6.845], [7.625, 8.585, 8.479], [6.249, 4.958, 10.579], [1.518, 6.247, 12.058], [6.493, 9.016, 9.577], [8.011, 5.58, 8.272], [2.859, 3.557, 5.811], [8.404, 7.239, 6.317], [5.35, 6.297, 10.889], [5.014, 1.647, 7.287], [3.614, 6.574, 18.154], [6.902, 6.798, 14.488], [6.356, 9.006, 6.213], [0.539, 3.223, 8.009], [4.599, 8.04, 8.012], [5.965, 3.372, 10.849], [9.085, 4.482, 10.241], [5.158, 6.376, 12.503], [5.016, 5.669, 5.963], [3.93, 6.607, 8.439], [7.315, 9.498, 10.905], [1.243, 7.393, 9.277], [2.483, 4.946, 11.937], [9.648, 1.973, 6.28], [4.716, 5.544, 7.541], [0.916, 0.894, 10.45], [10.43, 6.488, 8.996], [6.643, 5.344, 5.879], [5.637, 10.237, 8.802], [2.336, 6.854, 8.196], [2.965, 3.714, 7.422], [6.07, 1.26, 8.434], [4.514, 3.255, 11.57], [0.909, 7.205, 14.8], [10.417, 3.417, 6.49], [4.815, 8.59, 6.483], [8.562, 8.494, 11.328], [9.85, 0.458, 8.523], [9.79, 9.405, 10.845], [10.012, 6.245, 14.806], [9.922, 2.618, 11.925], [1.772, 7.23, 10.802], [3.967, 4.629, 5.216], [7.546, 1.38, 7.786], [0.984, 8.976, 9.088], [5.666, 5.832, 13.988], [3.644, 0.997, 6.698], [3.87, 9.921, 6.268], [9.304, 4.615, 6.259], [2.068, 2.41, 12.272], [1.226, 3.705, 5.507], [8.995, 5.936, 9.513], [8.803, 3.733, 11.614], [8.76, 9.914, 6.44], [3.258, 1.998, 5.451], [0.123, 10.188, 9.707], [6.29, 1.647, 15.464], [5.939, 2.365, 9.598], [5.909, 4.278, 14.046], [8.41, 7.056, 10.521], [2.073, 2.758, 8.375], [10.475, 5.902, 12.139], [3.06, 10.0, 22.008], [7.143, 11.042, 19.724], [9.276, 0.839, 19.57], [1.307, 8.886, 22.294], [4.044, 3.571, 16.094], [2.309, 9.425, 17.998], [8.459, 4.019, 15.67], [8.366, 3.538, 20.125], [9.797, 6.022, 17.74], [2.752, 4.17, 18.102], [1.455, 1.334, 19.152], [2.868, 8.075, 19.349], [3.273, 5.075, 19.674], [4.373, 3.351, 20.136], [10.058, 0.973, 23.396], [8.306, 5.07, 23.822], [4.805, 5.07, 23.83], [1.297, 3.758, 20.26], [8.309, 2.264, 23.771], [1.31, 10.324, 23.82], [3.856, 1.35, 17.72], [4.586, 6.343, 15.205], [1.355, 9.066, 20.275], [10.057, 10.0, 22.007], [8.306, 10.322, 23.822], [4.807, 7.513, 23.773], [3.059, 6.22, 23.398], [10.054, 2.223, 21.812], [3.06, 0.969, 23.399], [1.304, 7.514, 23.765], [7.51, 9.286, 15.809], [1.303, 2.266, 23.769], [0.294, 10.121, 18.829], [10.055, 6.559, 19.654], [-0.025, 3.119, 17.67], [6.558, 0.971, 23.399], [3.06, 4.75, 22.008], [8.306, 3.634, 22.296], [9.833, 8.281, 18.864], [6.554, 4.751, 22.009], [3.059, 2.223, 21.816], [4.808, 10.321, 23.826], [10.213, 2.669, 19.583], [6.552, 7.474, 21.817], [5.124, 11.142, 20.017], [6.555, 10.002, 22.006], [6.758, 7.476, 17.606], [10.057, 7.472, 21.812], [8.306, 8.886, 22.296], [6.556, 6.219, 23.4], [10.084, 4.657, 16.325], [6.462, 3.708, 18.13], [6.411, 7.45, 19.586], [7.592, 9.139, 19.984], [3.491, 1.615, 19.825], [1.31, 5.072, 23.822], [3.059, 7.473, 21.815], [4.811, 2.264, 23.775], [5.437, 5.634, 19.807], [8.309, 7.511, 23.766], [5.946, 8.011, 15.891], [5.44, 2.529, 16.985], [10.058, 4.748, 22.007], [4.807, 8.883, 22.298], [1.309, 3.634, 22.295], [10.058, 6.22, 23.396], [4.7, 8.476, 20.082], [3.153, 5.428, 16.405], [1.613, 6.418, 19.779], [4.806, 3.633, 22.299], [6.556, 2.225, 21.815], [8.477, 4.661, 12.92], [9.109, 6.301, 13.186], [0.142, 8.593, 15.09], [8.795, 1.254, 15.071], [6.982, 0.798, 17.811], [1.828, 7.036, 13.481], [6.984, 4.614, 19.513], [9.9, 10.105, 17.086], [1.481, 4.23, 15.674], [0.127, 10.7, 14.979], [4.527, 9.32, 16.2], [7.577, 0.538, 16.095], [8.014, 6.114, 19.822], [3.244, 10.306, 16.778], [0.496, 0.47, 13.011], [8.701, 7.977, 12.835], [7.541, 2.951, 14.172], [2.042, 2.573, 16.852], [1.743, 6.824, 16.114], [9.151, 8.127, 16.737]]}, "run_times": ["melt and quench of 2 cells with the learned potential PET-MAD, 64 runs (164 atoms): 1,995 to 9,779 s each on 4 vCPUs (AMD EPYC, Intel Xeon).", "r²SCAN relaxation, 128 runs (164 atoms): 112 to 1,323 s each on 16 vCPUs (AMD EPYC, Intel Xeon).", "HSE06 single point, 4 runs (164 atoms): 465 to 847 s each on 16 vCPUs (AMD EPYC, Intel Xeon)."]}